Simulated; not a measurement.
{"formula": "FrFe(SO4)2", "space_group": "P-3", "property": "band gap", "method": {"name": "HSE06, without phonons or spin–orbit coupling, but for the values that name the coupling", "program": "dft", "known_error": "In our tests on 44 magnetic insulators of 3d metals, HSE06 missed the measured gap, mostly an edge of absorption, by 0.7 eV on average, and was usually too wide."}, "notes": ["Whether the gap is direct is judged in the zone of the magnetic cell, which is twice as large as the crystal's primitive cell and folds its bands.", "Excitations within a partly filled d shell can absorb light far below this gap.", "That is with the moments along c, and is only an estimate, since a magnet's band edges may be other states in the two methods.", "The remaining notes are on the crystal's structure and ground state.", "Nearly all the compounds of Fr from which the hull is built are copies of like elements' compounds, so a missing competing phase is likelier than usual.", "r²SCAN+U can choose the wrong magnetic order, or give one to a crystal that really has none."], "values": {"band_gap_eV": 3.71, "gap_type": "direct", "least_direct_gap_eV": 3.71, "band_gap_with_spin_orbit_eV": 3.68, "sizes_of_the_largest_moments_within_atomic_spheres_μB": {"Fe": 4.12}}, "structure": {"cell": {"a": 4.927, "c": 9.048}, "sites": [["Fr", "1a", 0, 0, 0], ["Fe", "1b", 0, 0, 0.5], ["S", "2d", "1/3", "2/3", 0.3149], ["O", "2d", "1/3", "2/3", 0.1542], ["O", "6g", 0.0765, 0.3612, 0.37]], "relaxed_in": "r²SCAN+U (U = 2.5 eV on Fe)", "starting_structure": "a guess, made by putting other elements into another crystal's structure, with its cell estimated from like compounds, by learned potentials and a fit to DFT's volumes"}, "ground_state": {"method": "r²SCAN+U", "program": "dft", "energy_above_hull_meV_per_atom": 0, "band_gap_eV": 2.6, "band_gap_with_spin_orbit_eV": 2.57, "magnetic_order": "antiferromagnetic"}, "notes_on_the_results": {"notes": ["The gap with spin–orbit coupling is HSE06's, less the 0.03 eV that the coupling takes from the gap in r²SCAN+U on this structure."]}, "run_times": {"this_property": ["HSE06 single point with band energies (24 atoms, 16 k-points, bands at 6 k-points, spin-polarised): 50 s on 32 vCPUs (Intel Xeon)."]}}